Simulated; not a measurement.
{"formula": "La4CoSn2", "space_group": "P2_1/m", "property": "plasma frequency and Fermi velocity", "method": {"name": "r²SCAN", "program": "The DFT code and BoltzTraP2 26.3.1", "known_error": "In our tests on 28 metals, its plasma frequencies missed the measured ones by 13% in the median and were mostly too high, most of all in the magnets Fe and FeSn, at 1.7 and 2.6 times the measured."}, "notes": ["BoltzTraP2 interpolated the bands from 994 irreducible k-points. The sums over the Fermi surface are at 300 K, without spin–orbit coupling. The plasma frequency is Drude's, unscreened. All electrons are taken to have one mean free path λ, which isn't calculated. Correlations that make electrons heavier are left out.", "The remaining notes are on the crystal's structure and ground state.", "r²SCAN puts the magnetic metals Cr, Fe and Co too low in energy beside many of their compounds, so one that has been made can seem unstable, most of all where that element is among its competing phases."], "values": {"plasma_frequency_eV": 1.75, "rms_fermi_velocity_1e5_m_per_s": 2.71, "resistivity_times_mean_free_path_1e-16_ohm_m2": 47.0, "lowest_plasma_frequency_eV": 1.57, "highest_plasma_frequency_eV": 1.96, "resistivity_times_mean_free_path_along_best_axis_1e-16_ohm_m2": 36.2, "resistivity_times_mean_free_path_along_worst_axis_1e-16_ohm_m2": 60.4}, "structure": {"cell": {"a": 6.505, "b": 7.158, "c": 9.674, "beta": 104.04}, "sites": [["La", "2e", 0.2017, 0.25, 0.0848], ["La", "2e", 0.715, 0.25, 0.6079], ["La", "4f", 0.2256, 0.0013, 0.7449], ["Co", "2e", 0.9742, 0.25, 0.8402], ["Sn", "2e", 0.1956, 0.25, 0.4384], ["Sn", "2e", 0.6491, 0.25, 0.9462]], "relaxed_in": "r²SCAN", "starting_structure": "a calculated one from the Alexandria database"}, "ground_state": {"method": "r²SCAN", "program": "dft", "energy_above_hull_meV_per_atom": 62, "magnetic_order": "none"}, "notes_on_the_results": {"notes": ["The plasma frequency is 1.96 eV along b, 1.69 at 5° from the normal to the bc plane and 1.57 at 5° from c, with a root mean square of 1.75. On their own k-mesh, these sums have 0.50 states per eV and atom at the Fermi level.", "The resistivity times λ is 36.2 × 10⁻¹⁶ Ω m² along b, 51.0 at 2° from a and 60.4 at 2° from the normal to the ab plane, with a harmonic mean of 47.0."]}, "run_times": {"this_property": ["r²SCAN single point with band energies, 7 runs (14 atoms, 112 k-points): from 23 s (bands at 63 k-points) to 93 s (bands at 994 k-points) on 16 vCPUs (AMD EPYC), summing to 5.7 min.", "BoltzTraP2, band interpolation and Boltzmann transport, 4 runs (14 atoms, 7 bands): from 2 s (63 irreducible k-points) to 6 s (994 irreducible k-points) on 4 vCPUs (AMD EPYC), summing to 13 s.", "Together these used 92 vCPU-minutes."]}}